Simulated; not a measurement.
{"material": "amorphous SiO₂/largely crystalline HfO₂ with an oxide layer of Y, at 10.9×10¹⁴ cations/cm²", "family": "thinner and thicker dipole layers between amorphous silica and largely crystalline hafnia", "design": {"dopant": "Y", "codopant": null, "share": 50, "cations": 12}, "added_cations_1e14_per_cm2": {"Y": 10.88}, "method": "Learned potentials made this structure. NEP89 quenched the two films, and PET-MAD relaxed them, and then, with every mass set to 25 u, melted the middle of the stack at 5000 K, held it at 3200 K for 4.5 ps, cooled it to 1400 K in 9 ps and then to 100 K, and relaxed it. r²SCAN at 500 eV (PAW, Γ point, dipole correction) then relaxed it for up to 12 steps, towards 0.12 eV/Å. Atoms tagged 0 stayed where the potentials put them, and those tagged 2 moved as one body. The undoped stacks' and crystalline oxides' values were calculated beforehand in the DFT code, with the same PAW files. A threshold shift is the vacuum step of a blank, which is the same stack with a layer of HfO₂, less this stack's. The blank's layer has as many cations as this one. What HSE06 adds to the blank is taken from a blank with eight. No cell was tested for whether bonds still join the silica to the hafnia.", "check_against_measurements": "At this dose the method failed its check. With La, Al and Y, mean shifts from the blank were 0.37 V off, where predicting no shift gives 0.29, though the three came out in the measured order. From the stack with no layer, which wasn't the check's zero, they were 0.20 V off. The measured values were interpolated or scaled from other doses, and the other elements and quantities are unchecked at this one. Measured with Y alone, in other stacks: −0.14 V for 0.1 nm of its oxide, and −0.22 V for 0.7 nm (Zheng et al., IEEE Transactions on Electron Devices, 2022).", "limits": "There is no silicon channel, gate metal or fixed charge, and the layer was put at the interface by hand. The potentials have no explicit long-range electrostatics. PET-MAD's energies favour large dipoles more than r²SCAN's do, so it probably exaggerates differences between layers. The slab's free faces can set its gap. The melt's height is fixed by an assumed volume for each oxide, which the added thickness mostly repeats.", "note": "This is one small glass. Its step scatters from glass to glass by 0.6 to 1.2 V, depending on the layer, so only the mean of many is a prediction. A state's shares are as the DFT code divides it among the atoms, and another division would give other shares.", "zero_of_the_shifts": "The blank only adds HfO₂ to HfO₂, which should shift nothing, yet its vacuum step lies 0.41 ± 0.05 V from that of the stack with no layer, for an unknown cause. So the zero of these shifts is unsure by about that much, and those from the blank were mostly more negative than the measured ones.", "threshold_shift_of_all_cells_V": {"mean": -0.667, "standard_error": 0.079, "cells": 128, "mean_from_the_stack_with_no_layer": -0.257}, "r2SCAN": {"vacuum_step_hafnia_less_silica_eV": -0.748, "slab_gap_eV": 3.733, "highest_filled_state_shares": {"O": 0.95, "Si": 0.0, "Hf": 0.04, "Y": 0.01}, "lowest_empty_state_shares": {"O": 0.59, "Si": 0.03, "Hf": 0.06, "Y": 0.32}, "threshold_shift_V": -0.349, "largest_force_left_eV_per_angstrom": 0.114, "dopants": {"Y": {"effective_coordination_number": 4.97, "oxygen_bond_angstrom": 2.248, "share_of_its_oxygens_on_Si": 0.39, "share_of_its_oxygens_on_Hf": 0.58}}, "Si_O_Si_bridges": 40, "oxygens_on_one_Si": 16, "O_O_bonds": 0}, "structure_from_the_learned_potentials": {"cell_angstrom": [10.5, 10.5, 31.0], "elements": "O O Si O Si Si Si O O O O Si O O O O O O O Si O Si O Si O Si Si O O Si O Si O O O O O Si O O Si O Si Si O O Si O O O O Si Si O O O Si O Si O O O O O O O O Si O Si Si O O O O O Hf O O Hf Hf Hf O O Hf O O O O O Hf O O Hf Hf Hf Hf O O O O O Hf O Hf O O O Hf O O O O O O O Hf Hf Hf Hf Hf O Hf Hf O O O O O O Hf O O Hf O O O Hf O O Hf O O O Y Y Y O O O Y Y Y O O Y O O O O Y Y O O Y O O O O O Y Y O O", "tags": "101011100100100101101010100100100100001110111010000001001110011101100010112121111111211222211212121111211221211222221111112121111111211112211111111111111111111111111111111111", "positions_angstrom": [[3.497, 1.326, 10.089], [4.858, 1.587, 7.727], [4.038, 7.694, 10.223], [4.294, 5.002, 6.805], [2.867, 3.805, 11.707], [5.757, 3.408, 11.702], [10.221, 7.953, 11.758], [9.667, 4.363, 6.21], [8.791, 8.791, 8.353], [1.452, 3.796, 10.913], [9.619, 6.216, 7.873], [8.195, 3.984, 6.83], [5.167, 6.645, 10.922], [8.882, 0.385, 5.258], [7.023, 5.058, 6.474], [7.133, 8.059, 10.249], [2.601, 3.229, 5.994], [4.334, 3.915, 11.061], [9.355, 3.601, 10.829], [2.325, 1.642, 6.095], [0.247, 9.521, 11.569], [7.65, 1.052, 6.104], [0.182, 1.563, 11.739], [9.894, 7.629, 8.609], [0.839, 1.395, 14.794], [5.708, 5.776, 7.062], [1.197, 8.036, 6.334], [8.481, 0.277, 12.381], [0.794, 8.129, 7.931], [0.125, 5.529, 6.779], [2.657, 7.139, 10.885], [8.999, 10.402, 8.359], [2.305, 1.253, 7.698], [2.366, 6.595, 16.478], [0.942, 1.291, 5.352], [7.701, 0.554, 7.656], [5.988, 5.991, 8.65], [3.509, 1.893, 8.604], [5.445, 1.965, 12.437], [3.5, 7.456, 13.433], [6.578, 6.588, 10.022], [0.524, 9.231, 5.481], [2.408, 6.775, 12.452], [5.588, 1.421, 14.008], [10.488, 8.292, 16.272], [8.339, 3.732, 8.427], [3.779, 5.914, 16.459], [3.242, 3.494, 8.614], [4.696, 9.592, 7.17], [5.389, 7.23, 6.4], [7.774, 2.646, 6.051], [4.857, 0.524, 6.469], [4.173, 8.086, 7.078], [7.71, 5.515, 10.444], [3.883, 7.493, 8.572], [3.593, 0.827, 5.486], [8.048, 3.997, 9.99], [7.044, 1.517, 14.649], [9.739, 0.295, 11.362], [1.544, 5.079, 7.439], [6.196, 0.616, 5.571], [2.82, 2.508, 12.685], [6.784, 3.101, 10.491], [10.064, 7.4, 10.231], [0.556, 6.672, 5.713], [9.184, 0.431, 9.862], [8.913, 8.022, 12.714], [10.387, 0.167, 5.838], [2.803, 8.039, 6.217], [2.924, 4.26, 7.209], [0.136, 3.214, 11.691], [10.269, 0.291, 7.449], [4.945, 2.663, 22.489], [8.408, 0.979, 22.883], [6.024, 4.454, 23.918], [7.402, 2.751, 21.217], [1.75, 6.2, 24.895], [4.976, 6.145, 22.542], [2.051, 6.208, 19.368], [1.298, 6.214, 21.22], [0.89, 10.156, 15.91], [4.354, 3.123, 16.83], [4.045, 4.766, 15.273], [8.443, 8.044, 22.93], [9.435, 0.952, 24.672], [4.52, 2.191, 18.573], [1.968, 2.533, 19.385], [6.023, 0.953, 23.925], [8.221, 2.701, 25.019], [3.079, 7.952, 24.856], [6.912, 6.206, 23.3], [7.62, 1.228, 19.06], [3.698, 7.621, 21.004], [1.75, 9.697, 24.898], [4.015, 7.895, 23.044], [6.913, 2.703, 23.3], [1.363, 2.81, 21.207], [8.219, 6.196, 25.015], [7.597, 6.279, 21.347], [9.857, 2.765, 20.019], [0.403, 7.966, 21.665], [2.573, 9.678, 15.074], [9.436, 4.452, 24.66], [4.502, 1.982, 15.075], [4.058, 5.833, 19.837], [3.075, 0.95, 24.846], [10.498, 2.694, 23.956], [9.116, 2.428, 16.392], [6.913, 9.704, 23.303], [8.422, 4.41, 22.9], [2.437, 6.344, 23.033], [8.218, 9.698, 25.025], [10.497, 6.199, 23.959], [10.497, 9.698, 23.968], [6.022, 7.954, 23.927], [0.71, 4.447, 25.732], [4.015, 4.403, 23.005], [3.97, 0.948, 22.982], [6.344, 2.966, 19.369], [8.824, 4.649, 20.806], [6.639, 7.633, 17.53], [2.888, 4.627, 21.247], [9.435, 7.952, 24.668], [8.808, 8.037, 20.834], [3.077, 4.454, 24.844], [6.688, 9.262, 16.364], [9.729, 9.826, 20.345], [2.471, 9.618, 23.011], [9.208, 10.358, 15.397], [7.294, 9.651, 21.299], [2.969, 0.654, 19.041], [4.938, 9.686, 22.398], [0.709, 0.952, 25.742], [8.829, 1.095, 20.796], [7.684, 8.225, 19.073], [4.168, 5.013, 17.777], [9.855, 6.352, 19.982], [1.748, 2.699, 24.893], [0.708, 7.946, 25.74], [3.001, 0.906, 21.126], [1.161, 9.818, 21.34], [0.286, 4.531, 21.589], [1.942, 9.529, 19.619], [2.477, 2.696, 23.021], [1.942, 3.238, 14.548], [4.51, 8.922, 15.072], [0.503, 2.726, 17.818], [4.398, 9.142, 10.876], [7.819, 4.38, 19.027], [0.023, 3.589, 13.265], [7.557, 0.898, 16.87], [0.619, 6.728, 17.767], [9.278, 1.691, 14.177], [6.393, 7.875, 13.804], [2.359, 3.075, 16.635], [5.405, 8.975, 20.194], [4.991, 6.976, 16.088], [10.364, 4.788, 17.295], [1.4, 0.59, 17.559], [2.732, 5.146, 12.713], [8.266, 4.427, 16.937], [6.864, 9.086, 12.081], [0.341, 1.141, 21.692], [6.274, 4.399, 12.837], [5.238, 6.036, 13.699], [5.17, 10.383, 13.523], [4.581, 10.074, 18.632], [0.838, 7.125, 12.64], [6.454, 3.05, 17.153], [5.236, 7.174, 18.874], [3.511, 0.411, 11.898], [8.607, 8.284, 15.031], [7.887, 6.562, 16.394], [5.347, 4.413, 20.233]]}, "structure_after_r2SCAN": {"cell_angstrom": [10.5, 10.5, 31.0], "elements": "O O Si O Si Si Si O O O O Si O O O O O O O Si O Si O Si O Si Si O O Si O Si O O O O O Si O O Si O Si Si O O Si O O O O Si Si O O O Si O Si O O O O O O O O Si O Si Si O O O O O Hf O O Hf Hf Hf O O Hf O O O O O Hf O O Hf Hf Hf Hf O O O O O Hf O Hf O O O Hf O O O O O O O Hf Hf Hf Hf Hf O Hf Hf O O O O O O Hf O O Hf O O O Hf O O Hf O O O Y Y Y O O O Y Y Y O O Y O O O O Y Y O O Y O O O O O Y Y O O", "tags": "101011100100100101101010100100100100001110111010000001001110011101100010112121111111211222211212121111211221211222221111112121111111211112211111111111111111111111111111111111", "positions_angstrom": [[3.457, 1.293, 10.068], [4.858, 1.587, 7.727], [3.977, 7.619, 10.216], [4.294, 5.002, 6.805], [2.741, 3.694, 11.656], [5.647, 3.254, 11.645], [10.127, 7.868, 11.734], [9.667, 4.363, 6.21], [8.791, 8.791, 8.353], [1.328, 3.68, 10.848], [9.619, 6.216, 7.873], [8.195, 3.984, 6.83], [5.119, 6.579, 10.918], [8.882, 0.385, 5.258], [7.023, 5.058, 6.474], [7.08, 8.014, 10.221], [2.601, 3.229, 5.994], [4.23, 3.84, 11.065], [9.209, 3.414, 10.83], [2.325, 1.642, 6.095], [0.183, 9.425, 11.557], [7.65, 1.052, 6.104], [0.171, 1.44, 11.7], [9.894, 7.629, 8.609], [0.64, 1.162, 14.668], [5.708, 5.776, 7.062], [1.197, 8.036, 6.334], [8.39, 0.178, 12.285], [0.794, 8.129, 7.931], [0.125, 5.529, 6.779], [2.582, 7.025, 10.809], [8.999, 10.402, 8.359], [2.305, 1.253, 7.698], [2.081, 6.134, 16.164], [0.942, 1.291, 5.352], [7.701, 0.554, 7.656], [5.988, 5.991, 8.65], [3.509, 1.893, 8.604], [5.317, 1.791, 12.323], [3.4, 7.323, 13.328], [6.549, 6.535, 10.042], [0.524, 9.231, 5.481], [2.294, 6.657, 12.371], [5.403, 1.199, 13.875], [10.275, 7.973, 16.073], [8.339, 3.732, 8.427], [3.547, 5.565, 16.212], [3.242, 3.494, 8.614], [4.696, 9.592, 7.17], [5.389, 7.23, 6.4], [7.774, 2.646, 6.051], [4.857, 0.524, 6.469], [4.173, 8.086, 7.078], [7.646, 5.431, 10.481], [3.883, 7.493, 8.572], [3.593, 0.827, 5.486], [7.95, 3.916, 9.984], [6.856, 1.264, 14.504], [9.69, 0.207, 11.337], [1.544, 5.079, 7.439], [6.196, 0.616, 5.571], [2.689, 2.395, 12.62], [6.647, 3.025, 10.387], [10.029, 7.334, 10.204], [0.556, 6.672, 5.713], [9.19, 0.431, 9.837], [8.792, 7.915, 12.628], [10.387, 0.167, 5.838], [2.803, 8.039, 6.217], [2.924, 4.26, 7.209], [0.029, 3.084, 11.652], [10.269, 0.291, 7.449], [4.663, 2.22, 22.219], [8.118, 0.53, 22.632], [5.73, 4.01, 23.665], [7.136, 2.3, 20.99], [1.455, 5.757, 24.642], [4.695, 5.706, 22.262], [1.804, 5.775, 19.11], [1.042, 5.778, 20.969], [0.635, 9.857, 15.711], [4.14, 2.784, 16.685], [3.874, 4.428, 15.049], [8.15, 7.619, 22.678], [9.14, 0.508, 24.419], [4.282, 1.774, 18.378], [1.722, 2.13, 19.18], [5.728, 0.51, 23.672], [7.926, 2.258, 24.766], [2.785, 7.508, 24.603], [6.618, 5.762, 23.046], [7.373, 0.802, 18.847], [3.384, 7.214, 20.763], [1.455, 9.254, 24.645], [3.726, 7.453, 22.807], [6.619, 2.259, 23.047], [1.08, 2.382, 20.987], [7.924, 5.752, 24.762], [7.336, 5.848, 21.108], [9.613, 2.352, 19.812], [0.147, 7.53, 21.422], [2.364, 9.435, 14.935], [9.142, 4.008, 24.406], [4.287, 1.675, 14.935], [3.813, 5.436, 19.612], [2.781, 0.506, 24.592], [10.204, 2.25, 23.703], [8.879, 2.11, 16.254], [6.619, 9.26, 23.05], [8.123, 3.967, 22.654], [2.158, 5.893, 22.787], [7.924, 9.254, 24.772], [10.203, 5.756, 23.706], [10.202, 9.254, 23.715], [5.728, 7.51, 23.673], [0.415, 4.003, 25.479], [3.731, 3.961, 22.758], [3.686, 0.505, 22.744], [6.106, 2.548, 19.172], [8.582, 4.232, 20.594], [6.385, 7.297, 17.328], [2.63, 4.206, 20.988], [9.14, 7.508, 24.415], [8.555, 7.603, 20.603], [2.783, 4.01, 24.591], [6.47, 8.95, 16.192], [9.471, 9.389, 20.121], [2.191, 9.182, 22.762], [8.986, 10.075, 15.223], [7.001, 9.212, 21.038], [2.692, 0.26, 18.79], [4.652, 9.244, 22.155], [0.415, 0.508, 25.488], [8.578, 0.655, 20.571], [7.5, 7.796, 18.823], [3.946, 4.697, 17.55], [9.611, 5.908, 19.761], [1.454, 2.255, 24.64], [0.414, 7.502, 25.487], [2.758, 0.435, 20.862], [0.91, 9.376, 21.068], [0.029, 4.105, 21.395], [1.667, 9.111, 19.328], [2.206, 2.25, 22.773], [1.733, 3.062, 14.483], [4.317, 8.725, 14.971], [0.243, 2.393, 17.638], [4.303, 9.065, 10.861], [7.591, 3.949, 18.83], [-0.134, 3.455, 13.216], [7.334, 0.544, 16.684], [0.404, 6.367, 17.524], [9.092, 1.494, 14.095], [6.259, 7.7, 13.665], [2.153, 2.738, 16.521], [5.076, 8.602, 19.958], [4.713, 6.692, 15.882], [10.113, 4.441, 17.041], [1.096, 0.261, 17.363], [2.571, 5.039, 12.628], [8.004, 4.095, 16.752], [6.697, 9.036, 12.031], [0.088, 0.693, 21.454], [6.207, 4.201, 12.797], [5.118, 5.866, 13.565], [4.963, 10.181, 13.379], [4.284, 9.644, 18.314], [0.74, 7.032, 12.594], [6.216, 2.689, 16.979], [5.017, 6.792, 18.691], [3.287, 0.289, 11.835], [8.391, 7.979, 14.886], [7.592, 6.212, 16.167], [5.101, 4.005, 19.98]]}, "run_times": ["melt and quench of 2 cells with the learned potential PET-MAD, 64 runs (174 atoms): 2,222 to 5,512 s each on 4 vCPUs (AMD EPYC, Intel Xeon).", "r²SCAN relaxation, 128 runs (174 atoms): 111 to 937 s each on 16 vCPUs (AMD EPYC, Intel Xeon).", "HSE06 single point, 4 runs (174 atoms): 446 to 554 s each on 16 vCPUs (AMD EPYC)."]}